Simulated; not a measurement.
{"material": "amorphous SiO₂/largely crystalline HfO₂ with an oxide layer of 75% Sm and 25% Zr", "family": "dipole layers between amorphous silica and largely crystalline hafnia", "design": {"dopant": "Zr", "codopant": "Sm", "share": 75}, "added_cations_1e14_per_cm2": {"Sm": 5.44, "Zr": 1.81}, "method": "Learned potentials made this structure. NEP89 quenched the two films, and PET-MAD relaxed them, and then, with every mass set to 25 u, melted the middle of the stack at 5000 K, held it at 3200 K for 4.5 ps, cooled it to 1400 K in 9 ps and then to 100 K, and relaxed it. r²SCAN in our DFT code at 500 eV (PAW, Γ point, dipole correction) then relaxed it for up to 12 steps, towards 0.12 eV/Å. Atoms tagged 0 stayed where the potentials put them, and those tagged 2 moved as one body. The undoped stacks' and crystalline oxides' values were calculated beforehand in our DFT code, with the same PAW files. A threshold shift is the vacuum step of a blank, which is the same stack with a layer of HfO₂, less this stack's. The learned potential is poor for open 4f shells, so it melted Y in place of Sm, and only the DFT relaxation tells the two apart. There Sm is trivalent, with its 4f electrons held in the core, so their levels are left out of the gap.", "check_against_measurements": "This method missed its check: for six elements, differences between mean shifts were 0.32 V off, where 0.25 was allowed and predicting no change gives 0.44. That supports a large change's direction, and not its size. The other quantities are unchecked. No measured shift was compared for Sm. No measured shift was compared for Zr.", "limits": "There is no silicon channel, gate metal or fixed charge, and the layer was put at the interface by hand. The potentials have no explicit long-range electrostatics. PET-MAD's energies favour large dipoles more than r²SCAN's do, so it probably exaggerates differences between layers. The slab's free faces can set its gap. The melt's height is fixed by an assumed volume for each oxide, which the added thickness mostly repeats.", "note": "This is one small glass. Its step scatters from glass to glass by 0.6 to 1.2 V, depending on the layer, so only the mean of many is a prediction. A state's shares are as our DFT code divides it among the atoms, and another division would give other shares.", "caution": "Some of these results are doubtful; see the notes after them.", "zero_of_the_shifts": "The blank only adds HfO₂ to HfO₂, which should shift nothing, yet its vacuum step lies 0.26 ± 0.05 V from that of the stack with no layer, for an unknown cause. So the zero of these shifts is unsure by about that much, and those from the blank were mostly more negative than the measured ones.", "threshold_shift_of_all_cells_V": {"mean": -0.406, "standard_error": 0.067, "cells": 128, "mean_from_the_stack_with_no_layer": -0.142}, "r2SCAN": {"vacuum_step_hafnia_less_silica_eV": -2.091, "slab_gap_eV": 3.833, "highest_filled_state_shares": {"O": 0.96, "Si": 0.03, "Hf": 0.0, "Sm": 0.01, "Zr": 0.0}, "lowest_empty_state_shares": {"O": 0.4, "Si": 0.0, "Hf": 0.6, "Sm": 0.0, "Zr": 0.0}, "threshold_shift_V": 0.411, "largest_force_left_eV_per_angstrom": 0.226, "dopants": {"Sm": {"effective_coordination_number": 5.37, "oxygen_bond_angstrom": 2.339, "share_of_its_oxygens_on_Si": 0.55, "share_of_its_oxygens_on_Hf": 0.45}, "Zr": {"effective_coordination_number": 4.29, "oxygen_bond_angstrom": 2.021, "share_of_its_oxygens_on_Si": 0.5, "share_of_its_oxygens_on_Hf": 0.3}}, "Si_O_Si_bridges": 39, "oxygens_on_one_Si": 18, "O_O_bonds": 0}, "structure_from_the_learned_potentials": {"cell_angstrom": [10.5, 10.5, 30.0], "elements": "O O Si O O Si O Si Si O O O Si O O O O O O O O O O Si O O O O O Si Si O Si Si O O O O Si O O O O Si Si O Si Si Si O O Si Si O Si O O O Si O O O Si O Si O O Si O O O Si O O Hf O O O Hf O Hf O O O O O O Hf O O Hf O O O O O Hf O Hf O Hf O Hf O Hf Hf O Hf Hf Hf O Hf O O Hf O O Hf O Hf O Hf O O O O O O O O Hf Hf O Hf O O O O Hf O Hf O O O O Sm O O O O Sm O O Zr O Zr Sm O O Sm O O O Sm Sm", "tags": "101110010000011110111100011001100101111000100010100000101101001000011010121221211211122112111121122211222212222121212122112212211112111222211212111111111111111111111", "positions_angstrom": [[10.209, 1.431, 11.357], [4.267, 9.809, 9.052], [3.49, 2.021, 16.354], [2.01, 2.572, 15.938], [4.554, 1.558, 15.255], [1.011, 0.326, 7.005], [6.202, 9.382, 7.132], [8.735, 1.233, 10.835], [4.406, 6.244, 7.474], [1.91, 1.123, 5.903], [3.037, 5.492, 7.864], [6.726, 3.792, 5.444], [10.164, 8.204, 6.892], [1.148, 6.458, 10.242], [6.922, 1.163, 14.318], [4.917, 9.656, 12.559], [9.872, 5.702, 13.981], [7.624, 4.59, 7.862], [7.197, 9.07, 13.869], [8.374, 10.115, 10.843], [3.452, 0.896, 17.531], [2.847, 1.375, 10.177], [8.337, 10.475, 8.122], [10.288, 6.881, 9.434], [7.386, 8.302, 9.171], [1.689, 3.968, 9.573], [8.108, 4.405, 12.601], [5.408, 3.419, 7.726], [9.9, 5.67, 8.428], [6.051, 8.465, 12.891], [7.842, 10.364, 14.629], [10.489, 1.35, 7.71], [3.357, 1.663, 6.43], [1.404, 4.981, 10.861], [8.288, 2.269, 6.79], [10.434, 4.532, 11.515], [2.428, 4.441, 11.954], [2.68, 8.564, 13.489], [8.061, 8.518, 10.608], [9.252, 4.658, 5.94], [2.946, 2.609, 7.711], [0.332, 9.541, 6.279], [9.355, 0.286, 14.334], [2.288, 4.052, 8.039], [7.985, 3.82, 6.472], [8.599, 2.178, 9.426], [7.018, 3.52, 11.729], [4.647, 9.438, 7.511], [2.844, 10.397, 9.597], [0.233, 6.815, 6.257], [1.908, 10.267, 8.229], [6.268, 4.406, 8.715], [8.918, 1.454, 8.029], [4.84, 5.424, 6.108], [10.364, 6.044, 15.524], [10.433, 8.205, 8.506], [6.901, 8.01, 11.608], [6.571, 4.031, 10.258], [7.622, 9.087, 7.786], [9.272, 7.417, 10.621], [4.16, 0.255, 6.658], [5.475, 5.844, 8.682], [9.754, 4.404, 12.998], [4.175, 7.852, 7.264], [10.364, 5.351, 6.895], [8.543, 8.26, 6.733], [1.026, 4.237, 7.038], [3.16, 9.676, 12.457], [2.957, 0.757, 12.872], [4.233, 2.712, 5.514], [7.463, 1.95, 11.66], [5.255, 3.833, 6.129], [4.36, 5.215, 15.068], [6.71, 0.753, 24.496], [6.986, 2.371, 20.368], [6.713, 4.252, 24.506], [1.458, 0.751, 24.496], [9.172, 5.806, 19.893], [2.754, 9.493, 24.127], [7.92, 8.162, 20.257], [7.154, 6.121, 20.407], [9.48, 2.5, 22.736], [5.468, 0.821, 20.898], [5.864, 8.561, 18.306], [5.956, 2.046, 18.658], [9.151, 7.752, 24.548], [6.758, 5.999, 22.544], [5.584, 5.028, 17.066], [6.186, 4.253, 20.807], [6.754, 9.502, 22.538], [3.884, 7.873, 18.451], [0.056, 0.679, 20.877], [2.963, 3.094, 19.504], [5.547, 7.546, 20.879], [6.759, 2.509, 22.542], [6.832, 5.744, 18.465], [9.577, 4.384, 18.418], [1.506, 5.997, 22.544], [2.756, 2.496, 24.13], [6.71, 7.754, 24.497], [2.126, 9.443, 20.555], [2.547, 7.433, 19.959], [8.006, 9.499, 24.122], [4.226, 9.495, 22.736], [0.092, 0.75, 23.022], [8.007, 2.498, 24.126], [3.997, 9.61, 19.636], [8.007, 5.999, 24.129], [2.755, 5.994, 24.131], [0.092, 7.749, 23.023], [3.9, 7.746, 24.554], [4.068, 1.417, 19.329], [3.904, 4.245, 24.556], [3.95, 5.973, 17.786], [5.34, 7.747, 23.026], [9.347, 8.931, 18.073], [4.229, 5.997, 22.743], [6.225, 9.38, 20.242], [1.458, 7.746, 24.499], [0.095, 4.25, 23.026], [7.826, 0.264, 20.031], [9.444, 9.554, 19.96], [9.151, 0.747, 24.547], [9.478, 9.501, 22.731], [9.498, 5.14, 16.563], [3.899, 0.741, 24.549], [1.509, 2.506, 22.543], [0.169, 8.039, 20.927], [0.497, 4.231, 20.941], [1.017, 9.641, 18.975], [0.682, 8.97, 17.062], [5.346, 4.249, 23.03], [1.476, 5.76, 15.638], [1.216, 2.416, 20.315], [4.226, 3.355, 17.071], [4.231, 2.499, 22.743], [1.505, 9.497, 22.54], [9.154, 4.248, 24.55], [5.34, 0.747, 23.024], [7.515, 10.07, 16.212], [0.79, 6.185, 20.366], [1.462, 4.249, 24.504], [2.6, 9.436, 10.941], [9.479, 5.999, 22.74], [6.496, 6.484, 15.883], [7.616, 8.017, 17.05], [6.602, 3.893, 15.689], [8.472, 3.104, 19.418], [10.09, 7.615, 15.89], [2.689, 8.256, 16.879], [1.641, 2.252, 11.676], [5.733, 3.623, 12.736], [8.975, 2.268, 16.522], [10.397, 1.724, 15.369], [0.873, 5.686, 18.506], [6.066, 5.262, 14.21], [3.135, 7.044, 14.894], [0.778, 0.097, 16.164], [2.61, 0.904, 20.673], [5.112, 1.474, 13.236], [0.566, 3.044, 18.467], [10.365, 3.097, 13.732], [5.324, 7.159, 13.504], [2.242, 4.345, 17.443], [6.829, 1.828, 16.511]]}, "structure_after_r2SCAN": {"cell_angstrom": [10.5, 10.5, 30.0], "elements": "O O Si O O Si O Si Si O O O Si O O O O O O O O O O Si O O O O O Si Si O Si Si O O O O Si O O O O Si Si O Si Si Si O O Si Si O Si O O O Si O O O Si O Si O O Si O O O Si O O Hf O O O Hf O Hf O O O O O O Hf O O Hf O O O O O Hf O Hf O Hf O Hf O Hf Hf O Hf Hf Hf O Hf O O Hf O O Hf O Hf O Hf O O O O O O O O Hf Hf O Hf O O O O Hf O Hf O O O O Sm O O O O Sm O O Zr O Zr Sm O O Sm O O O Sm Sm", "tags": "101110010000011110111100011001100101111000100010100000101101001000011010121221211211122112111121122211222212222121212122112212211112111222211212111111111111111111111", "positions_angstrom": [[10.118, 1.417, 11.385], [4.267, 9.809, 9.052], [3.097, 1.924, 16.106], [1.597, 2.387, 15.642], [4.238, 1.566, 15.05], [1.011, 0.326, 7.005], [6.202, 9.382, 7.132], [8.675, 1.183, 10.806], [4.406, 6.244, 7.474], [1.91, 1.123, 5.903], [3.037, 5.492, 7.864], [6.726, 3.792, 5.444], [10.164, 8.204, 6.892], [1.165, 6.475, 10.214], [6.597, 0.948, 14.222], [4.673, 9.368, 12.495], [9.559, 5.663, 13.813], [7.624, 4.59, 7.862], [6.761, 8.773, 14.123], [8.412, 10.068, 10.8], [2.986, 0.781, 17.265], [2.948, 1.295, 10.275], [8.337, 10.475, 8.122], [10.288, 6.881, 9.434], [7.386, 8.302, 9.171], [1.708, 3.96, 9.574], [8.023, 4.218, 12.429], [5.408, 3.419, 7.726], [9.9, 5.67, 8.428], [5.857, 8.239, 12.838], [7.528, 10.189, 14.595], [10.489, 1.35, 7.71], [3.357, 1.663, 6.43], [1.387, 4.997, 10.838], [8.288, 2.269, 6.79], [10.387, 4.552, 11.417], [2.379, 4.492, 11.965], [2.388, 8.288, 13.359], [8.067, 8.493, 10.606], [9.252, 4.658, 5.94], [2.946, 2.609, 7.711], [0.332, 9.541, 6.279], [9.004, 0.053, 14.108], [2.288, 4.052, 8.039], [7.985, 3.82, 6.472], [8.599, 2.178, 9.426], [6.908, 3.368, 11.652], [4.647, 9.438, 7.511], [2.834, 10.354, 9.597], [0.233, 6.815, 6.257], [1.908, 10.267, 8.229], [6.268, 4.406, 8.715], [8.918, 1.454, 8.029], [4.84, 5.424, 6.108], [9.882, 6.099, 15.353], [10.433, 8.205, 8.506], [6.931, 8.082, 11.662], [6.487, 3.949, 10.221], [7.622, 9.087, 7.786], [9.256, 7.375, 10.617], [4.16, 0.255, 6.658], [5.475, 5.844, 8.682], [9.612, 4.358, 12.843], [4.175, 7.852, 7.264], [10.364, 5.351, 6.895], [8.543, 8.26, 6.733], [1.026, 4.237, 7.038], [2.907, 9.422, 12.385], [2.668, 0.464, 12.883], [4.233, 2.712, 5.514], [7.316, 1.792, 11.57], [5.255, 3.833, 6.129], [3.645, 4.82, 14.684], [6.082, 0.722, 24.311], [6.358, 2.329, 20.104], [6.085, 4.222, 24.32], [0.831, 0.72, 24.311], [8.53, 5.664, 19.762], [2.127, 9.463, 23.942], [7.339, 8.128, 20.235], [6.572, 6.113, 20.24], [8.852, 2.47, 22.552], [4.89, 0.789, 20.714], [5.355, 8.544, 18.154], [5.253, 1.965, 18.519], [8.524, 7.722, 24.363], [6.13, 5.969, 22.359], [5.006, 4.918, 17.02], [5.637, 4.216, 20.569], [6.127, 9.472, 22.354], [3.418, 7.711, 18.446], [-0.621, 0.687, 20.708], [2.319, 2.952, 19.27], [4.894, 7.495, 20.624], [6.131, 2.479, 22.357], [6.302, 5.806, 18.269], [8.901, 4.411, 18.161], [0.879, 5.966, 22.359], [2.129, 2.466, 23.945], [6.083, 7.723, 24.312], [1.541, 9.362, 20.4], [1.965, 7.349, 19.862], [7.378, 9.469, 23.937], [3.599, 9.465, 22.552], [-0.535, 0.72, 22.837], [7.38, 2.468, 23.941], [3.405, 9.551, 19.472], [7.379, 5.969, 23.944], [2.128, 5.964, 23.946], [-0.536, 7.719, 22.838], [3.272, 7.716, 24.369], [3.427, 1.261, 19.116], [3.277, 4.214, 24.371], [3.329, 5.834, 17.69], [4.713, 7.716, 22.841], [8.837, 8.61, 17.997], [3.602, 5.967, 22.558], [5.669, 9.359, 20.046], [0.831, 7.716, 24.314], [-0.532, 4.22, 22.842], [7.238, 0.223, 19.716], [8.859, 9.478, 19.779], [8.524, 0.717, 24.362], [8.85, 9.47, 22.546], [8.81, 5.39, 16.389], [3.272, 0.711, 24.364], [0.882, 2.476, 22.358], [-0.429, 7.979, 20.754], [-0.099, 4.18, 20.781], [0.394, 9.652, 18.872], [0.178, 8.86, 16.979], [4.718, 4.219, 22.845], [0.947, 5.729, 15.614], [0.595, 2.348, 20.152], [3.7, 3.267, 16.896], [3.604, 2.469, 22.558], [0.877, 9.467, 22.355], [8.527, 4.217, 24.365], [4.713, 0.717, 22.839], [7.313, 10.054, 16.211], [0.186, 6.12, 20.189], [0.834, 4.219, 24.319], [2.456, 9.301, 10.821], [8.852, 5.969, 22.555], [5.296, 6.504, 15.807], [7.073, 7.83, 16.735], [6.16, 3.949, 15.646], [7.553, 3.049, 18.694], [9.655, 7.688, 15.605], [2.182, 8.187, 16.939], [1.57, 2.254, 11.727], [5.572, 3.447, 12.59], [8.711, 2.325, 16.099], [10.086, 1.554, 15.053], [0.225, 5.642, 18.341], [5.382, 4.983, 14.039], [2.821, 6.912, 14.98], [0.278, 0.008, 16.141], [1.985, 0.82, 20.531], [4.853, 1.256, 12.977], [-0.166, 3.012, 18.36], [10.261, 3.068, 13.567], [5.17, 6.829, 13.168], [1.626, 4.171, 17.262], [6.565, 1.809, 16.487]]}, "notes_on_the_results": {"known_limit": "Where our DFT code holds a lanthanide's 4f shell in the core, it uses pslibrary's PAW files with an added f projector. That projector was set by agreement with VASP, so a repeat in VASP isn't wholly independent. "}, "run_times": ["melt and quench of 2 cells with the learned potential PET-MAD, 64 runs (165 atoms): 2,221 to 6,675 s each on 4 vCPUs (AMD EPYC, Intel Xeon).", "r²SCAN relaxation in our DFT code, 128 runs (165 atoms): 161 to 1,222 s each on 16 vCPUs (AMD EPYC, Intel Xeon).", "HSE06 single point in our DFT code, 4 runs (165 atoms): 526 to 1,057 s each on 16 vCPUs (AMD EPYC, Intel Xeon)."]}